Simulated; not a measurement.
{"formula": "CaAgScF6", "space_group": "P4_2nm", "property": "spin–orbit splittings at the band edges", "method": {"name": "r²SCAN with spin–orbit coupling", "program": "dft", "known_error": "In our tests on 11 semiconductors with no atom heavier than tellurium, r²SCAN's split-off energies were typically 5% under the measured ones (in Carrier and Wei, arXiv:cond-mat/0403409), while its gaps are usually too narrow, and its spin splittings have had only one test against measurement (Sakano et al., arXiv:1205.3005)."}, "notes": ["The bands, and so the gap, were made self-consistent with spin–orbit coupling, with no atom moved.", "Coordinates of k are in the reciprocal axes of the conventional cell.", "The remaining notes are on the crystal's structure and ground state.", "r²SCAN puts Cu's and Ag's filled d levels too high, so such a compound's gap is typically 1 to 2 eV too narrow, and can close."], "structure": {"cell": {"a": 5.17, "c": 10.36}, "sites": [["Ag", "2a", 0, 0, 0], ["Ca", "2a", 0, 0, 0.3291], ["Sc", "2a", 0, 0, 0.6652], ["F", "4c", 0.1759, 0.1759, 0.5127], ["F", "4c", 0.196, 0.196, 0.8029], ["F", "4c", 0.2245, 0.2245, 0.1786]], "relaxed_in": "r²SCAN", "starting_structure": "a calculated one from the Alexandria database"}, "values": {"r²SCAN_gap_without_the_coupling_eV": 3.61, "r²SCAN_gap_with_the_coupling_eV": 3.54, "valence_top_at": "near k = (0.5, 0.04, 0.5)", "conduction_bottom_at": "Γ", "valence_spin_splitting_meV": 5, "valence_spin_splitting_coefficient_α_eV_Å": 0.08, "conduction_spin_splitting_meV": 0, "conduction_spin_splitting_coefficient_α_eV_Å": "under 0.05"}, "ground_state": {"method": "r²SCAN", "program": "dft", "energy_above_hull_meV_per_atom": 41, "magnetic_order": "none"}, "notes_on_the_results": {"notes": ["Without the coupling, neither edge is a threefold level that lies clear of the other bands, so no split-off energy is given.", "Spins at the valence edge: the band's two branches lie 5.5 meV apart. The edge lies 0.051 Å⁻¹ from R, where time reversal makes them meet, and 1.1 meV higher than the band there. Near R they part by 2αk, with a linear coefficient α of 0.08 eV Å along [0 1 0] and next to nothing across it. The spins keep mostly to one axis, along [1 0 0]. Their component along it makes up 100% of their squared length, with each direction of k weighted by its splitting squared. The points that are equivalent to it, or nearly, have other axes, and over them all the share is 50%. Rashba's pattern makes up 50% of the spins' squared length, with the same weights.", "Spins at the conduction edge: the band's two branches lie within 1 meV of each other. Near Γ they have no splitting that is linear in k, or one with a coefficient under 0.05 eV Å."]}, "run_times": {"this_property": ["r²SCAN+SOC single point with band energies (18 atoms, 75 k-points, with a search for the band edges over many further k-points): 60 s on 16 vCPUs (AMD EPYC)."]}}